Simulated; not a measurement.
{"material": "amorphous SiO₂/largely crystalline HfO₂ with an oxide layer of 75% Al and 25% Ca", "family": "dipole layers between amorphous silica and largely crystalline hafnia", "design": {"dopant": "Ca", "codopant": "Al", "share": 75}, "added_cations_1e14_per_cm2": {"Al": 5.44, "Ca": 1.81}, "method": "Learned potentials made this structure. NEP89 quenched the two films, and PET-MAD relaxed them, and then, with every mass set to 25 u, melted the middle of the stack at 5000 K, held it at 3200 K for 4.5 ps, cooled it to 1400 K in 9 ps and then to 100 K, and relaxed it. r²SCAN at 500 eV (PAW, Γ point, dipole correction) then relaxed it for up to 12 steps, towards 0.12 eV/Å. Atoms tagged 0 stayed where the potentials put them, and those tagged 2 moved as one body. The undoped stacks' and crystalline oxides' values were calculated beforehand in the DFT code, with the same PAW files. A threshold shift is the vacuum step of a blank, which is the same stack with a layer of HfO₂, less this stack's.", "check_against_measurements": "This method missed its check: for six elements, differences between mean shifts were 0.32 V off, where 0.25 was allowed and predicting no change gives 0.44. That supports a large change's direction, and not its size. The other quantities are unchecked. Measured with Al alone, in other stacks: +40 mV for each 10¹⁴/cm² (Suarez-Segovia et al., IEEE Electron Device Letters), and +0.12 V for 0.56 nm of its oxide (Zheng et al., IEEE Transactions on Electron Devices, 2022). No measured shift was compared for Ca.", "limits": "There is no silicon channel, gate metal or fixed charge, and the layer was put at the interface by hand. The potentials have no explicit long-range electrostatics. PET-MAD's energies favour large dipoles more than r²SCAN's do, so it probably exaggerates differences between layers. The slab's free faces can set its gap. The melt's height is fixed by an assumed volume for each oxide, which the added thickness mostly repeats.", "note": "This is one small glass. Its step scatters from glass to glass by 0.6 to 1.2 V, depending on the layer, so only the mean of many is a prediction. A state's shares are as the DFT code divides it among the atoms, and another division would give other shares.", "zero_of_the_shifts": "The blank only adds HfO₂ to HfO₂, which should shift nothing, yet its vacuum step lies 0.26 ± 0.05 V from that of the stack with no layer, for an unknown cause. So the zero of these shifts is unsure by about that much, and those from the blank were mostly more negative than the measured ones. This layer's mean shift is negative from the blank and positive from the stack with no layer, so the calculation doesn't show which way it moves a threshold.", "threshold_shift_of_all_cells_V": {"mean": -0.211, "standard_error": 0.076, "cells": 126, "mean_from_the_stack_with_no_layer": 0.06}, "r2SCAN": {"vacuum_step_hafnia_less_silica_eV": -1.215, "slab_gap_eV": 4.108, "highest_filled_state_shares": {"O": 0.95, "Si": 0.01, "Hf": 0.02, "Ca": 0.0, "Al": 0.01}, "lowest_empty_state_shares": {"O": 0.4, "Si": 0.0, "Hf": 0.59, "Ca": 0.0, "Al": 0.0}, "threshold_shift_V": -0.051, "largest_force_left_eV_per_angstrom": 0.056, "dopants": {"Al": {"effective_coordination_number": 4.27, "oxygen_bond_angstrom": 1.809, "share_of_its_oxygens_on_Si": 0.32, "share_of_its_oxygens_on_Hf": 0.68}, "Ca": {"effective_coordination_number": 5.9, "oxygen_bond_angstrom": 2.348, "share_of_its_oxygens_on_Si": 0.38, "share_of_its_oxygens_on_Hf": 0.69}}, "Si_O_Si_bridges": 43, "oxygens_on_one_Si": 10, "O_O_bonds": 0}, "structure_from_the_learned_potentials": {"cell_angstrom": [10.5, 10.5, 29.0], "elements": "O O Si O O O O O O Si Si O Si Si Si O O O Si O O O Si O O O Si Si O O Si O O O Si O Si O O Si O O O O O Si O Si O Si Si O O Si Si Si O O O O O Si O O O O Si Si O O O O Hf O O Hf Hf O O Hf O O O Hf O O O O O O O O O Hf O O O Hf Hf O O Hf O Hf O O Hf O Hf O Hf O O O Hf O Hf Hf O O O O O Hf Hf O Hf Hf Hf Hf O O O O O O Hf O O O O Hf O O O O Ca O O O O Al O O Ca Al Al Al O O Al O Al", "tags": "0111101110000010111110111110000101101110001000100110001101101110110101012112212111112221121122221122211112222121211112222211211211111122112222221111111111111111111", "positions_angstrom": [[4.499, 5.243, 8.244], [1.902, 2.789, 10.052], [5.873, 4.212, 11.417], [4.952, 9.17, 14.403], [1.998, 8.473, 11.715], [5.368, 9.921, 8.073], [5.09, 7.077, 16.17], [9.926, 8.194, 12.625], [8.493, 6.232, 13.632], [0.792, 3.009, 8.894], [7.914, 2.068, 6.62], [8.447, 5.785, 8.753], [2.76, 0.124, 5.88], [0.438, 2.083, 6.109], [7.47, 5.98, 10.005], [2.792, 8.955, 5.466], [8.794, 4.09, 12.158], [8.257, 6.844, 11.104], [7.847, 4.793, 13.298], [6.034, 6.704, 9.744], [9.212, 9.953, 15.868], [0.823, 3.657, 5.725], [3.422, 8.415, 10.965], [6.032, 0.951, 10.073], [7.206, 8.44, 12.955], [8.197, 1.661, 11.37], [1.73, 2.736, 11.682], [3.788, 9.513, 8.267], [1.086, 4.467, 8.175], [6.609, 2.054, 5.615], [2.963, 7.455, 6.297], [3.478, 6.967, 10.227], [4.731, 3.863, 5.99], [6.347, 5.124, 12.656], [4.583, 5.94, 9.697], [4.02, 1.155, 5.461], [1.971, 5.104, 13.711], [1.442, 6.676, 13.518], [4.734, 8.626, 11.892], [8.201, 5.135, 7.296], [9.337, 1.757, 5.867], [6.716, 5.608, 6.727], [0.177, 2.364, 12.027], [8.079, 3.522, 7.324], [2.84, 0.066, 7.499], [6.01, 0.874, 8.489], [7.026, 4.411, 10.288], [5.057, 2.26, 6.147], [9.622, 5.495, 6.526], [9.334, 2.836, 11.274], [6.625, 1.33, 11.501], [3.342, 8.028, 7.774], [1.396, 0.926, 5.419], [5.08, 5.308, 6.714], [1.024, 8.19, 12.984], [6.339, 6.997, 17.152], [7.493, 1.018, 7.81], [2.558, 1.519, 12.29], [5.821, 2.688, 11.986], [1.676, 6.366, 6.314], [4.499, 4.705, 10.771], [5.756, 9.206, 13.024], [9.842, 3.092, 9.73], [4.261, 6.503, 5.916], [3.443, 9.575, 9.84], [5.788, 3.442, 16.289], [0.707, 5.04, 6.663], [8.467, 7.481, 12.591], [0.707, 1.94, 7.691], [2.085, 4.201, 12.36], [5.08, 1.998, 7.76], [6.195, 0.274, 12.634], [9.114, 4.645, 22.042], [7.489, 8.264, 17.153], [8.483, 2.151, 16.185], [3.862, 2.058, 23.147], [7.362, 2.059, 23.149], [4.044, 9.435, 17.877], [5.611, 6.008, 23.522], [0.027, 6.96, 19.708], [2.11, 10.03, 19.692], [5.638, 9.839, 19.978], [5.87, 7.257, 18.741], [10.43, 2.714, 15.983], [0.358, 8.782, 21.766], [9.115, 3.203, 23.571], [3.862, 8.781, 21.763], [9.489, 4.9, 20.008], [7.235, 3.276, 18.338], [3.866, 6.059, 21.564], [3.563, 1.087, 14.685], [0.096, 8.701, 18.102], [7.356, 8.78, 21.764], [9.106, 9.894, 22.049], [7.36, 6.061, 21.564], [9.107, 0.759, 23.521], [2.214, 4.732, 19.954], [0.394, 5.714, 16.244], [5.61, 9.897, 22.052], [7.366, 3.531, 21.755], [2.111, 3.2, 23.565], [0.35, 0.628, 19.229], [5.521, 1.923, 19.664], [4.367, 10.348, 15.961], [8.64, 7.494, 19.543], [0.362, 6.062, 21.562], [5.614, 4.647, 22.04], [5.611, 0.762, 23.528], [0.359, 7.304, 23.152], [7.446, 0.244, 18.084], [3.86, 7.305, 23.152], [7.527, 3.834, 14.504], [9.106, 8.449, 23.576], [4.093, 1.536, 17.59], [5.123, 3.276, 18.104], [0.364, 5.82, 18.226], [7.281, 8.941, 19.205], [0.36, 2.058, 23.146], [2.11, 6.005, 23.518], [3.864, 3.529, 21.754], [2.11, 0.759, 23.519], [0.358, 0.81, 21.562], [2.226, 7.351, 19.477], [7.586, 1.655, 19.527], [7.357, 7.305, 23.153], [3.94, 5.006, 17.644], [0.583, 3.742, 19.155], [2.11, 9.892, 22.047], [2.199, 8.543, 17.793], [3.745, 5.946, 19.444], [1.269, 9.546, 13.891], [0.251, 1.004, 17.226], [1.69, 2.078, 19.458], [8.948, 10.166, 19.96], [3.868, 0.81, 21.564], [2.11, 8.448, 23.574], [4.002, 0.501, 19.312], [5.326, 4.7, 19.861], [7.358, 0.811, 21.565], [0.362, 3.53, 21.752], [5.607, 8.452, 23.581], [2.114, 4.644, 22.04], [9.11, 6.007, 23.52], [5.613, 3.205, 23.567], [9.946, 7.298, 15.772], [3.346, 5.163, 14.579], [5.452, 2.448, 14.39], [2.084, 9.822, 16.264], [0.744, 1.366, 14.691], [1.12, 3.656, 17.236], [0.833, 4.404, 14.669], [2.118, 0.709, 13.755], [6.198, 0.6, 15.695], [7.142, 5.626, 17.04], [7.461, 5.428, 19.301], [3.745, 5.955, 16.096], [0.503, 10.421, 15.729], [7.811, 0.56, 16.344], [2.289, 6.878, 16.592], [9.554, 2.26, 19.404], [7.577, 3.889, 16.361], [9.324, 4.456, 16.356], [9.264, 8.449, 16.796]]}, "structure_after_r2SCAN": {"cell_angstrom": [10.5, 10.5, 29.0], "elements": "O O Si O O O O O O Si Si O Si Si Si O O O Si O O O Si O O O Si Si O O Si O O O Si O Si O O Si O O O O O Si O Si O Si Si O O Si Si Si O O O O O Si O O O O Si Si O O O O Hf O O Hf Hf O O Hf O O O Hf O O O O O O O O O Hf O O O Hf Hf O O Hf O Hf O O Hf O Hf O Hf O O O Hf O Hf Hf O O O O O Hf Hf O Hf Hf Hf Hf O O O O O O Hf O O O O Hf O O O O Ca O O O O Al O O Ca Al Al Al O O Al O Al", "tags": "0111101110000010111110111110000101101110001000100110001101101110110101012112212111112221121122221122211112222121211112222211211211111122112222221111111111111111111", "positions_angstrom": [[4.499, 5.243, 8.244], [1.932, 2.705, 10.025], [5.994, 4.101, 11.497], [5.181, 8.888, 14.375], [2.196, 8.343, 11.798], [5.368, 9.921, 8.073], [5.488, 6.7, 16.211], [10.168, 7.927, 12.703], [8.609, 6.095, 13.725], [0.792, 3.009, 8.894], [7.914, 2.068, 6.62], [8.447, 5.785, 8.753], [2.76, 0.124, 5.88], [0.438, 2.083, 6.109], [7.569, 5.873, 10.073], [2.792, 8.955, 5.466], [8.933, 3.977, 12.212], [8.426, 6.672, 11.165], [8.004, 4.638, 13.385], [6.133, 6.59, 9.825], [9.566, 9.571, 15.926], [0.823, 3.657, 5.725], [3.57, 8.333, 10.962], [6.068, 0.924, 10.075], [7.433, 8.329, 12.922], [8.293, 1.562, 11.36], [1.849, 2.534, 11.663], [3.788, 9.513, 8.267], [1.086, 4.467, 8.175], [6.609, 2.054, 5.615], [2.963, 7.455, 6.297], [3.588, 6.888, 10.228], [4.731, 3.863, 5.99], [6.49, 4.957, 12.766], [4.682, 5.839, 9.735], [4.02, 1.155, 5.461], [2.271, 4.832, 13.749], [1.745, 6.404, 13.518], [4.93, 8.544, 11.822], [8.201, 5.135, 7.296], [9.337, 1.757, 5.867], [6.716, 5.608, 6.727], [0.286, 2.221, 12.019], [8.079, 3.522, 7.324], [2.84, 0.066, 7.499], [6.01, 0.874, 8.489], [7.148, 4.302, 10.362], [5.057, 2.26, 6.147], [9.622, 5.495, 6.526], [9.439, 2.736, 11.303], [6.724, 1.226, 11.496], [3.342, 8.028, 7.774], [1.396, 0.926, 5.419], [5.08, 5.308, 6.714], [1.268, 7.92, 13.06], [6.717, 6.599, 17.222], [7.493, 1.018, 7.81], [2.648, 1.269, 12.236], [5.937, 2.565, 12.047], [1.676, 6.366, 6.314], [4.636, 4.601, 10.811], [5.959, 9.039, 12.989], [9.878, 3.071, 9.759], [4.261, 6.503, 5.916], [3.487, 9.512, 9.855], [6.155, 3.022, 16.369], [0.707, 5.04, 6.663], [8.668, 7.306, 12.647], [0.707, 1.94, 7.691], [2.322, 3.94, 12.387], [5.08, 1.998, 7.76], [6.354, 0.136, 12.629], [9.522, 4.215, 22.118], [7.892, 7.841, 17.235], [8.789, 1.778, 16.164], [4.271, 1.628, 23.224], [7.771, 1.629, 23.226], [4.435, 9.039, 17.907], [6.02, 5.577, 23.598], [0.43, 6.56, 19.804], [2.509, 9.621, 19.74], [6.051, 9.415, 20.046], [6.251, 6.847, 18.81], [10.76, 2.336, 16.063], [0.767, 8.352, 21.842], [9.523, 2.773, 23.648], [4.27, 8.351, 21.839], [9.884, 4.482, 20.092], [7.617, 2.862, 18.415], [4.274, 5.629, 21.64], [3.855, 0.773, 14.675], [0.474, 8.33, 18.187], [7.765, 8.35, 21.84], [9.515, 9.464, 22.125], [7.768, 5.631, 21.64], [9.516, 0.329, 23.598], [2.622, 4.311, 20.03], [0.771, 5.327, 16.354], [6.018, 9.467, 22.128], [7.775, 3.101, 21.832], [2.52, 2.77, 23.641], [0.722, 0.215, 19.275], [5.907, 1.498, 19.724], [4.642, 10.018, 15.99], [9.045, 7.084, 19.635], [0.771, 5.632, 21.638], [6.023, 4.217, 22.117], [6.019, 0.332, 23.604], [0.767, 6.874, 23.228], [7.856, -0.155, 18.138], [4.269, 6.875, 23.228], [7.792, 3.631, 14.575], [9.515, 8.019, 23.652], [4.457, 1.144, 17.658], [5.504, 2.878, 18.179], [0.762, 5.425, 18.328], [7.689, 8.53, 19.27], [0.769, 1.628, 23.222], [2.518, 5.575, 23.594], [4.273, 3.099, 21.83], [2.519, 0.328, 23.595], [0.767, 0.38, 21.639], [2.632, 6.948, 19.542], [7.97, 1.243, 19.601], [7.765, 6.875, 23.229], [4.332, 4.634, 17.7], [0.974, 3.332, 19.234], [2.518, 9.462, 22.123], [2.58, 8.17, 17.87], [4.141, 5.544, 19.517], [1.527, 9.246, 14.016], [0.586, 0.626, 17.272], [2.058, 1.659, 19.51], [9.34, 9.75, 20.034], [4.276, 0.38, 21.641], [2.518, 8.018, 23.651], [4.406, 0.076, 19.364], [5.721, 4.285, 19.934], [7.766, 0.381, 21.642], [0.771, 3.1, 21.828], [6.016, 8.022, 23.657], [2.522, 4.214, 22.117], [9.519, 5.577, 23.596], [6.021, 2.775, 23.643], [10.346, 6.915, 15.856], [3.662, 4.881, 14.6], [5.815, 2.092, 14.45], [2.432, 9.474, 16.356], [1.053, 1.048, 14.733], [1.479, 3.262, 17.306], [1.174, 4.104, 14.732], [2.396, 0.452, 13.742], [6.519, 0.19, 15.765], [7.492, 5.214, 17.127], [7.86, 5.018, 19.376], [4.12, 5.597, 16.15], [0.858, 10.05, 15.737], [8.149, 0.175, 16.388], [2.672, 6.506, 16.673], [9.936, 1.846, 19.478], [7.933, 3.518, 16.417], [9.684, 4.072, 16.473], [9.654, 8.076, 16.86]]}, "run_times": ["melt and quench of 2 cells with the learned potential PET-MAD, 64 runs (163 atoms): 1,989 to 5,285 s each on 4 vCPUs (AMD EPYC, Intel Xeon).", "r²SCAN relaxation, 127 runs (163 atoms): 100 to 832 s each on 16 vCPUs (AMD EPYC, Intel Xeon).", "HSE06 single point, 4 runs (163 atoms): 403 to 799 s each on 16 vCPUs (AMD EPYC, Intel Xeon)."]}